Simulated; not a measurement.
{"formula": "K3BaCe2O6", "space_group": "C2/m", "property": "a calculation that gave no result", "of": {"calculation": "magnetocrystalline anisotropy", "settings": {"functional": "r2SCAN", "self-consistent": false}}, "method": {"name": "magnetocrystalline anisotropy, for the crystal as relaxed in r²SCAN+U (U = 1 eV on Ce)", "program": "dft"}, "notes": ["The remaining notes are on the crystal's structure and ground state.", "r²SCAN+U can choose the wrong magnetic order, or give one to a crystal that really has none."], "caution": "The crystal's structure or ground state is in some doubt; see the notes after the results.", "structure": {"cell": {"a": 6.404, "b": 11.09, "c": 6.599, "beta": 109.07}, "sites": [["K", "2a", 0, 0, 0], ["K", "4g", 0, 0.3347, 0], ["Ba", "2d", 0, 0.5, 0.5], ["Ce", "4h", 0, 0.1668, 0.5], ["O", "4i", 0.1942, 0, 0.6952], ["O", "8j", 0.2492, 0.1857, 0.3061]], "relaxed_in": "r²SCAN+U (U = 1 eV on Ce)", "starting_structure": "a guess, made by putting other elements into another crystal's structure, and relaxing or resizing it with learned potentials"}, "ground_state": {"method": "r²SCAN+U", "program": "dft", "energy_above_hull_meV_per_atom": 0, "magnetic_order": "ferromagnetic", "kind_of_order_is_decided_in_this_method": false}, "notes_on_the_results": {"notes": ["The anisotropy is not settled, since the spins' response to spin–orbit coupling could not be solved.", "The remaining notes are on the crystal's structure and ground state.", "The magnetic order is undecided, since the lowest states are too close to rank with confidence.", "The ground state's Fermi level lies less than 0.1 eV above a gap of about 2.2 eV, with 1 electron between them for every 12 atoms, and less than 0.1 eV below a gap of about 1.0 eV, with 1 hole between them for every 12 atoms.", "The crystal comes out as a metal with its U, which suits insulators: a U favours moments, and an order of charges or orbitals that would open a gap can be missed."]}, "run_times": {"this_calculation": ["r²SCAN single point with force-theorem magnetic anisotropy, stopped by an error (12 atoms, 192 k-points, spin-polarised): 1.8 min on 16 vCPUs (Intel Xeon)."]}}